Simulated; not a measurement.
{"formula": "SrAu2Zn5", "space_group": "Immm", "property": "plasma frequency and Fermi velocity", "method": {"name": "r²SCAN", "program": "The DFT code and BoltzTraP2 26.3.1", "known_error": "In our tests on 28 metals, its plasma frequencies missed the measured ones by 13% in the median and were mostly too high, most of all in the magnets Fe and FeSn, at 1.7 and 2.6 times the measured."}, "notes": ["BoltzTraP2 interpolated the bands from 1976 irreducible k-points. The sums over the Fermi surface are at 300 K, without spin–orbit coupling. The plasma frequency is Drude's, unscreened. All electrons are taken to have one mean free path λ, which isn't calculated. Correlations that make electrons heavier are left out."], "values": {"plasma_frequency_eV": 5.97, "rms_fermi_velocity_1e5_m_per_s": 8.19, "resistivity_times_mean_free_path_1e-16_ohm_m2": 11.9, "lowest_plasma_frequency_eV": 5.35, "highest_plasma_frequency_eV": 6.35, "resistivity_times_mean_free_path_along_best_axis_1e-16_ohm_m2": 10.4, "resistivity_times_mean_free_path_along_worst_axis_1e-16_ohm_m2": 14.4}, "structure": {"cell": {"a": 4.101, "b": 7.297, "c": 10.159}, "sites": [["Sr", "2a", 0, 0, 0], ["Au", "4j", 0.5, 0, 0.2494], ["Zn", "2d", 0.5, 0, 0.5], ["Zn", "8l", 0, 0.1834, 0.3644]], "relaxed_in": "r²SCAN", "starting_structure": "a calculated one from the Alexandria database"}, "ground_state": {"method": "r²SCAN", "program": "dft", "energy_above_hull_meV_per_atom": 59, "magnetic_order": "none"}, "notes_on_the_results": {"notes": ["The plasma frequency is 6.35 eV along a, 6.15 along c and 5.35 along b, with a root mean square of 5.97. On their own k-mesh, these sums have 0.39 states per eV and atom at the Fermi level.", "The resistivity times λ is 10.4 × 10⁻¹⁶ Ω m² along a, 11.4 along c and 14.4 along b, with a harmonic mean of 11.9."]}, "run_times": {"this_property": ["r²SCAN single point with band energies (8 atoms, 288 k-points, bands at 98 k-points): 28 s on 4 vCPUs (AMD EPYC).", "r²SCAN single point with band energies, 7 runs (8 atoms, 288 k-points): from 13 s (bands at 320 k-points) to 21 s (bands at 988 k-points) on 16 vCPUs (AMD EPYC), summing to 2.0 min.", "BoltzTraP2, band interpolation and Boltzmann transport, 4 runs (8 atoms, 6 bands): from 9 s (98 irreducible k-points) to 35 s (1,976 irreducible k-points) on 4 vCPUs (AMD EPYC), summing to 70 s.", "Together these used 39 vCPU-minutes."]}}